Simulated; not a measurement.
{"material": "Hf0.25Zr0.75O2 with Mg on 6.25% of the cation sites and compensating vacancies on 3.12% of the O sites, stress-free", "series": ["Fluorite oxides with 2 Mg on cation sites and 2 anion vacancies, in a cell of 32 formula units, stress-free: the host changes", "Hf0.25Zr0.75O2 with 2 X on cation sites and 2 anion vacancies, in a cell of 32 formula units, stress-free: the element X changes", "Hf0.25Zr0.75O2 with n Mg on cation sites and n anion vacancies, in a cell of 32 formula units, stress-free: the number n changes"], "method": "Plane-wave PAW DFT in our DFT code, with static nuclei, in a neutral periodic cell of 32 formula units, Zr23Hf7Mg2O62. Structures were searched with the learned potential PET-MAD, which also proposed the steps, and relaxed on r²SCAN+rVV10's forces at the k-point (¼, ¼, ¼). Values in r²SCAN, PBEsol and LDA are each relaxed again in that functional, on its own lattice, and HSE06's are single points on the r²SCAN+rVV10 structures. Energies, gaps and charges are taken on four k-points that include Γ, after a search for lower electronic states, which also tries spin in the main method, and in the others if the gap is narrow. A gap is between the last filled and the first empty level there, a defect's included. The smooth cutoff is centred at 570 eV, or 510 eV in HSE06. The cell's edges are free and its angles held. The polar phase's long axis is a, its polar and spacer layers alternate along b, and its polar axis is c. Space groups are those of the pure oxides. The starting state was tested for a plateau by relaxing its atoms further, towards 0.001 eV/Å, and then its cell if they moved, and any fall of over 0.5 meV per formula unit was kept. The reversed states and any minimum on a route weren't tested so. The cations are in one fixed quasi-random arrangement. Coordinations are Hoppe's effective ones, with their weighted bond lengths. The dopants' and vacancies' sites aren't searched again in the reversed state, so it can differ in energy. Uniform reversal is a climbing elastic band on which the rows of anions along c are held in step, as is the ions' net shift along a and b. The atoms are otherwise free. A barrier is its top over the starting state. That top wasn't tested for a second unstable direction, so a lower way may lie beside it. The polarisation is half the charge that a reversal moves along c, by Berry phases. Those phases, and the images' and the reversed state's energies, are at (¼, ¼, ¼). The steepest slope is the field along c at which the band's own path would run downhill throughout. Nothing is relaxed in a field, so it only estimates the intrinsic coercive field. Real films switch by nuclei and moving walls, at lower fields. The free path holds no atoms, and its barrier depends on the cell's size. It was searched with PET-MAD, on which its way between the saddles rests. The other methods have only the saddle that is highest in the main one.", "known_errors": ["The checks against measurements give mean differences, for r²SCAN+rVV10 unless another method is named. Our marks were set beforehand. A value's is in brackets, and changes between compositions or stresses have to be within 50% of their size, with 80% going the right way.", "The polarisation by the tetragonal route, against spontaneous ones inferred from Y-doped HfO2 films: 12% off on 3 values (mark 20%). This met our marks.", "That polarisation, against √3 times the remanent one of (111) HfO2 films with Ce, Y or Zr: 2.1 times as large on 5 values (mark 20%); the changes are 46% off; 2 of 2 go the right way. This missed our marks. A remanent value counts only the part of a film that is polar and switches.", "The steepest slope of a uniform reversal's energy against its polarisation, on the route where it's least, against the coercive fields along c of (111) HfO2 films with Ce, Y or Zr: 7.7 times as large on 5 values (mark 50%). This missed our marks. Films switch by nuclei and moving walls.", "Barriers have no measured values. Other dopants weren't checked, nor the effects of vacancies or strain.", "VASP's r²SCAN+rVV10 differs by 4% on 22 barriers (of 74 meV per formula unit on average).", "In undoped crystals, on 24 barriers (of 106 meV per formula unit on average), the differences from the RPA are 5% for r²SCAN+rVV10, 7% for r²SCAN, 5% for PBEsol, 9% for LDA and 12% for HSE06.", "The free path is searched twice, the second time harder, and the lower sound one is kept. ", "Our DFT code warns that the Berry phases' mesh is coarse, but 2×2×4 k-points changed 15 polarisations by 0.3% at most.", "Another quasi-random arrangement of the dopants changed 48 uniform barriers by 11% on average, and 37 meV per formula unit at most."], "doubts": ["Some of these results are doubtful; see the notes after them."], "starting_state": {"r²SCAN+rVV10": {"a_b_c_A": [5.228, 5.056, 5.089], "volume_per_cation_site_A3": 33.63, "by_element": {"Mg": {"coordination": 5.2, "bond_A": 2.083, "bader_charge_e": 1.77}, "Zr": {"coordination": 6.6, "bond_A": 2.137, "bader_charge_e": 2.68}, "Hf": {"coordination": 6.7, "bond_A": 2.132, "bader_charge_e": 2.73}, "O": {"coordination": 3.4, "bond_A": 2.133, "bader_charge_e": -1.36}}, "mean_anion_shifts_from_fluorite_A": {"tetragonal_along_a": 0.315, "polar_along_c": 0.243, "antipolar_along_c": 0.246}}, "gap_eV": {"r²SCAN+rVV10": 4.17, "HSE06": 5.29}}, "uniform_reversal": {"by the tetragonal structure": {"motion": "The threefold oxygens go back through their fluorite sites, and the same layers end polar.", "barrier_meV_per_formula_unit": {"r²SCAN+rVV10": 23.5, "r²SCAN": 30.5, "PBEsol": 23.3, "HSE06": 25.1}, "polarisation_uC_per_cm2": {"r²SCAN+rVV10": 45.1, "r²SCAN": 43.9, "PBEsol": 46.0, "LDA": 47.1}, "steepest_slope_as_a_field_there_and_back_MV_per_cm": {"r²SCAN+rVV10": [7.8, 6.1], "r²SCAN": [10.0, 7.2], "PBEsol": [7.7, 6.0], "LDA": [6.8, 6.4]}, "reversed_state's_energy_meV_per_formula_unit": {"r²SCAN+rVV10": 5.9, "r²SCAN": 5.0, "PBEsol": 5.1, "LDA": 6.0}, "r²SCAN+rVV10": {"tetragonal_minimum": "yes", "anions'_mean_travel_against_the_cations_A": 0.494, "effective_charge_of_an_anion_over_that_travel_e": -1.98, "images": {"charge_switched_uC_per_cm2": [0.0, 5.7, 11.7, 17.7, 23.0, 33.9, 44.6, 53.8, 61.8, 69.0, 77.9, 84.4, 90.2], "energy_meV_per_formula_unit": [0.0, 4.6, 14.1, 21.6, 23.5, 17.0, 11.2, 15.8, 20.7, 22.0, 18.0, 10.1, 5.9], "largest_force_left_eV_per_A": 0.03}}, "top": {"r²SCAN+rVV10": {"a_b_c_A": [5.189, 5.076, 5.083], "volume_per_cation_site_A3": 33.47, "by_element": {"Mg": {"coordination": 5.2, "bond_A": 2.109, "bader_charge_e": 1.77}, "Zr": {"coordination": 6.4, "bond_A": 2.139, "bader_charge_e": 2.69}, "Hf": {"coordination": 6.5, "bond_A": 2.125, "bader_charge_e": 2.73}, "O": {"coordination": 3.3, "bond_A": 2.135, "bader_charge_e": -1.36}}, "mean_anion_shifts_from_fluorite_A": {"tetragonal_along_a": 0.263, "polar_along_c": 0.11, "antipolar_along_c": 0.09}}, "gap_eV": {"r²SCAN+rVV10": 4.38, "HSE06": 5.49}}}, "with the layers changing roles": {"motion": "The spacer layers turn polar as the polar ones turn into spacers. Halfway is the Pbcn structure, or the tetragonal one where the antipolar shift vanishes.", "barrier_meV_per_formula_unit": {"r²SCAN+rVV10": 46.0, "r²SCAN": 45.3, "PBEsol": 45.0, "HSE06": 46.1}, "polarisation_uC_per_cm2": {"r²SCAN+rVV10": 44.8, "r²SCAN": 43.2, "PBEsol": 45.4}, "steepest_slope_as_a_field_there_and_back_MV_per_cm": {"r²SCAN+rVV10": [8.1, 3.9], "r²SCAN": [8.3, 4.0], "PBEsol": [8.1, 3.7]}, "reversed_state's_energy_meV_per_formula_unit": {"r²SCAN+rVV10": 37.0, "r²SCAN": 35.6, "PBEsol": 37.1}, "antipolar_shift_near_halfway_A": {"r²SCAN+rVV10": 0.0, "r²SCAN": 0.01, "PBEsol": 0.0}, "r²SCAN+rVV10": {"anions'_mean_travel_against_the_cations_A": 0.491, "effective_charge_of_an_anion_over_that_travel_e": -1.98, "images": {"charge_switched_uC_per_cm2": [0.0, 5.7, 14.0, 24.5, 32.5, 46.7, 46.5, 46.5, 45.0, 45.9, 44.9, 45.2, 47.3, 47.5, 51.3, 54.8, 60.6, 67.4, 73.5, 79.7, 84.8, 89.5], "energy_meV_per_formula_unit": [0.0, 4.4, 17.8, 26.1, 24.0, 18.4, 18.4, 18.8, 18.7, 18.5, 21.0, 25.6, 35.2, 44.0, 46.1, 43.6, 39.6, 37.0], "largest_force_left_eV_per_A": 0.06}}, "top": {"r²SCAN+rVV10": {"a_b_c_A": [5.217, 5.082, 5.082], "volume_per_cation_site_A3": 33.68, "by_element": {"Mg": {"coordination": 5.1, "bond_A": 2.109, "bader_charge_e": 1.77}, "Zr": {"coordination": 6.3, "bond_A": 2.132, "bader_charge_e": 2.69}, "Hf": {"coordination": 6.4, "bond_A": 2.118, "bader_charge_e": 2.73}, "O": {"coordination": 3.3, "bond_A": 2.131, "bader_charge_e": -1.36}}, "mean_anion_shifts_from_fluorite_A": {"tetragonal_along_a": 0.292, "polar_along_c": -0.154, "antipolar_along_c": 0.138}}, "gap_eV": {"r²SCAN+rVV10": 4.23, "HSE06": 5.36}}}, "across the cation planes": {"motion": "The threefold oxygens go on through a plane of cations, by the Pbcm structure. That moves charge the opposite way to the other two routes.", "barrier_meV_per_formula_unit": {"r²SCAN+rVV10": 147.7, "r²SCAN": 156.5, "PBEsol": 146.7, "LDA": 145.8, "HSE06": 173.0}, "polarisation_uC_per_cm2": {"r²SCAN+rVV10": 69.3, "r²SCAN": 69.8, "PBEsol": 68.8, "LDA": 69.6}, "steepest_slope_as_a_field_there_and_back_MV_per_cm": {"r²SCAN+rVV10": [18.8, 13.2], "r²SCAN": [19.2, 14.0], "PBEsol": [18.9, 14.0], "LDA": [19.9, 14.2]}, "reversed_state's_energy_meV_per_formula_unit": {"r²SCAN+rVV10": 16.0, "r²SCAN": 16.3, "PBEsol": 15.6, "LDA": 16.0}, "r²SCAN+rVV10": {"anions'_mean_travel_against_the_cations_A": 0.755, "effective_charge_of_an_anion_over_that_travel_e": -1.99, "images": {"charge_switched_uC_per_cm2": [0.0, 7.6, 17.3, 29.4, 46.2, 65.1, 85.8, 104.9, 120.7, 131.6, 138.5], "energy_meV_per_formula_unit": [0.0, 8.3, 41.9, 88.0, 132.4, 147.6, 131.8, 92.4, 49.0, 24.3, 16.0], "largest_force_left_eV_per_A": 0.07}}, "top": {"r²SCAN+rVV10": {"a_b_c_A": [5.263, 4.997, 5.023], "volume_per_cation_site_A3": 33.02, "by_element": {"Mg": {"coordination": 5.3, "bond_A": 2.072, "bader_charge_e": 1.76}, "Zr": {"coordination": 6.1, "bond_A": 2.126, "bader_charge_e": 2.67}, "Hf": {"coordination": 6.1, "bond_A": 2.11, "bader_charge_e": 2.71}, "O": {"coordination": 3.1, "bond_A": 2.11, "bader_charge_e": -1.35}}, "mean_anion_shifts_from_fluorite_A": {"tetragonal_along_a": 0.329, "polar_along_c": 0.585, "antipolar_along_c": 0.584}}, "gap_eV": {"r²SCAN+rVV10": 3.81, "HSE06": 4.91}}}}, "easiest_uniform_route": {"r²SCAN+rVV10": "by the tetragonal structure", "r²SCAN": "by the tetragonal structure", "PBEsol": "by the tetragonal structure", "HSE06": "by the tetragonal structure"}, "lowest_free_path_found": {"search": "PET-MAD relaxed 14 paths, towards 3 reversed states. The one that was kept, by its r²SCAN+rVV10 top, began as the route by the tetragonal structure, taken as a moving front. It has 2 high summits in PET-MAD, of which r²SCAN+rVV10 refined 2.", "barrier_meV_per_formula_unit": {"r²SCAN+rVV10": 19.6, "r²SCAN": 20.3, "PBEsol": 18.3, "LDA": 13.8, "HSE06": 20.0}, "r²SCAN+rVV10": {"barrier_eV_per_cell": 0.63, "barrier_over_the_lowest_uniform_one": 0.83, "rows_of_oxygen_at_the_top": {"under a fifth of the way": 0, "on their way": 7, "over four fifths of the way": 1}}, "top": {"r²SCAN+rVV10": {"a_b_c_A": [5.191, 5.078, 5.084], "volume_per_cation_site_A3": 33.51, "by_element": {"Mg": {"coordination": 5.2, "bond_A": 2.114, "bader_charge_e": 1.77}, "Zr": {"coordination": 6.5, "bond_A": 2.143, "bader_charge_e": 2.69}, "Hf": {"coordination": 6.4, "bond_A": 2.124, "bader_charge_e": 2.73}, "O": {"coordination": 3.3, "bond_A": 2.138, "bader_charge_e": -1.36}}, "mean_anion_shifts_from_fluorite_A": {"tetragonal_along_a": 0.262, "polar_along_c": -0.11, "antipolar_along_c": -0.097}}, "gap_eV": {"r²SCAN+rVV10": 4.36, "HSE06": 5.49}}}, "changes": {"from": "Hf0.25Zr0.75O2, stress-free", "the barrier to uniform reversal by the tetragonal structure, in meV per formula unit": {"r²SCAN+rVV10": -28.1, "r²SCAN": -20.0, "PBEsol": -26.6, "HSE06": -24.7, "methods_agree_on_the_sign": "yes"}, "the barrier to uniform reversal with the layers changing roles, in meV per formula unit": "Not compared, as the two cases' bands pass by different structures halfway.", "the barrier to uniform reversal across the cation planes, in meV per formula unit": {"r²SCAN+rVV10": 9.1, "r²SCAN": 4.5, "PBEsol": 3.1, "LDA": 6.3, "HSE06": 0.4, "methods_agree_on_the_sign": "too close to tell"}, "the barrier on the lowest free path found, in meV per formula unit": {"r²SCAN+rVV10": -31.5, "r²SCAN": -29.8, "PBEsol": -31.0, "LDA": -31.9, "HSE06": -29.4, "methods_agree_on_the_sign": "yes", "note": "The two paths differ in kind, as only one has its rows in step at its top."}, "the polarisation that reverses by the tetragonal structure, in μC/cm²": {"r²SCAN+rVV10": -8.6, "r²SCAN": -7.9, "PBEsol": -8.4, "LDA": -9.4, "methods_agree_on_the_sign": "yes"}, "the polarisation that reverses across the cation planes, in μC/cm²": {"r²SCAN+rVV10": 2.4, "r²SCAN": 1.6, "PBEsol": 2.2, "LDA": 3.2, "methods_agree_on_the_sign": "yes"}}, "r²SCAN+rVV10_structure_at_the_top_by_the_tetragonal_structure": {"cell_A": [[10.377, 0.0, 0.0], [0.0, 10.152, 0.0], [0.0, 0.0, 10.165]], "fractional_positions": {"Mg": "0.0169 0.0339 0.0046; 0.2362 0.4985 0.2620", "Zr": "0.0065 0.0049 0.5052; 0.9981 0.2465 0.2557; 0.0109 0.5064 0.0116; 0.0065 0.4925 0.5099; 0.9841 0.7330 0.2712; 0.0042 0.7393 0.7461; 0.2582 0.0089 0.2676; 0.2435 0.0026 0.7653; 0.2601 0.2501 0.0156; 0.2515 0.2519 0.5119; 0.2438 0.5002 0.7595; 0.2555 0.7430 0.0006; 0.5108 0.0054 0.0082; 0.5084 0.0077 0.5046; 0.5055 0.5056 0.5075; 0.4798 0.7384 0.2559; 0.4883 0.7438 0.7522; 0.7513 0.0032 0.2518; 0.7560 0.2474 0.5039; 0.7444 0.4957 0.2572; 0.7467 0.5057 0.7630; 0.7434 0.7435 0.0239; 0.7511 0.7533 0.5146", "Hf": "0.9921 0.2395 0.7588; 0.2504 0.7449 0.4979; 0.4903 0.2575 0.2619; 0.4913 0.2465 0.7552; 0.5057 0.5005 0.0097; 0.7385 0.0110 0.7546; 0.7638 0.2423 0.0074", "O": "0.1499 0.1164 0.1382; 0.1103 0.1285 0.3877; 0.1408 0.1258 0.6375; 0.1154 0.1503 0.8839; 0.0903 0.3897 0.1530; 0.1554 0.3830 0.4069; 0.0914 0.3819 0.6589; 0.1722 0.4009 0.9177; 0.1247 0.6670 0.1323; 0.0991 0.6278 0.3938; 0.1447 0.6297 0.6344; 0.1088 0.6295 0.8797; 0.1452 0.8732 0.3667; 0.0957 0.8784 0.6337; 0.1292 0.8862 0.9050; 0.4058 0.1157 0.1440; 0.3594 0.1220 0.3940; 0.3939 0.1103 0.6437; 0.3586 0.1140 0.8937; 0.3429 0.3615 0.1610; 0.4125 0.3579 0.4163; 0.3393 0.3563 0.6608; 0.4171 0.3579 0.9062; 0.3886 0.6233 0.1202; 0.3508 0.6197 0.3768; 0.3901 0.6173 0.6279; 0.3585 0.6178 0.8763; 0.3272 0.8666 0.1453; 0.4002 0.8704 0.3972; 0.3348 0.8568 0.6521; 0.4087 0.8657 0.8982; 0.6522 0.1263 0.1282; 0.6082 0.1358 0.3800; 0.6397 0.1383 0.6315; 0.6088 0.1364 0.8815; 0.5925 0.3849 0.1524; 0.6566 0.3900 0.4041; 0.5885 0.3945 0.6609; 0.6705 0.3953 0.9118; 0.6351 0.6264 0.1435; 0.6009 0.6427 0.3925; 0.6442 0.6360 0.6427; 0.6031 0.6375 0.8926; 0.5955 0.8777 0.1515; 0.6620 0.8967 0.4077; 0.5922 0.8903 0.6544; 0.6813 0.8972 0.9113; 0.8993 0.1204 0.1358; 0.8581 0.1163 0.3855; 0.8901 0.1143 0.6340; 0.8615 0.1125 0.8829; 0.8405 0.3575 0.1533; 0.9044 0.3627 0.3986; 0.8389 0.3621 0.6524; 0.9156 0.3695 0.8993; 0.8823 0.6092 0.1379; 0.8496 0.6205 0.3857; 0.8953 0.6146 0.6340; 0.8597 0.6511 0.8848; 0.8641 0.8640 0.1431; 0.9030 0.8614 0.4107; 0.8444 0.8596 0.6782"}}, "notes_on_the_results": {"doubts": ["In LDA, the reversed state of the route with the layers changing roles relaxed to a structure nearer to the tetragonal phase. It ended 0.15 Å rms from the pure tetragonal phase, with 0 atoms over 0.7 Å from its sites, and 9% of the way to the polar phase."]}, "run_times": ["tighter r²SCAN+rVV10 relaxations of the phases in our DFT code, 12 runs (94 atoms): 53 to 114 s each on 8 vCPUs (AMD EPYC 9755).", "one route's r²SCAN+rVV10 relaxations and elastic bands in our DFT code, with starts and steps from PET-MAD, 3 runs (94 atoms): 1,116 to 3,409 s each on 8 vCPUs (AMD EPYC 9755).", "a search for paths with PET-MAD, and its r²SCAN+rVV10 saddles in our DFT code, 2 runs (94 atoms): 824 to 1,521 s each on 16 vCPUs (AMD EPYC 9755, Intel Xeon 6975P-C).", "r²SCAN+rVV10 single points in our DFT code, with a search for lower electronic states and Bader charges (94 atoms): 1,765 s on 8 vCPUs (AMD EPYC 9755).", "the phases, bands and saddle relaxed again in r²SCAN, in our DFT code, with steps from PET-MAD (94 atoms): 2,275 s on 8 vCPUs (AMD EPYC 9755).", "tighter r²SCAN relaxations of the phases in our DFT code (94 atoms): 234 s on 8 vCPUs (AMD EPYC 9755).", "r²SCAN single points in our DFT code, with a search for lower electronic states (94 atoms): 683 s on 8 vCPUs (AMD EPYC 9755).", "the phases, bands and saddle relaxed again in PBEsol, in our DFT code, with steps from PET-MAD (94 atoms): 1,208 s on 8 vCPUs (AMD EPYC 9755).", "tighter PBEsol relaxations of the phases in our DFT code (94 atoms): 169 s on 8 vCPUs (AMD EPYC 9755).", "PBEsol single points in our DFT code, with a search for lower electronic states (94 atoms): 164 s on 8 vCPUs (AMD EPYC 9755).", "the phases, bands and saddle relaxed again in LDA, in our DFT code, with steps from PET-MAD (94 atoms): 1,219 s on 8 vCPUs (AMD EPYC 9755).", "tighter LDA relaxations of the phases in our DFT code (94 atoms): 141 s on 8 vCPUs (AMD EPYC 9755).", "LDA single points in our DFT code, with a search for lower electronic states (94 atoms): 140 s on 8 vCPUs (AMD EPYC 9755).", "HSE06 single points in our DFT code, with a search for lower electronic states (94 atoms): 63 s on one H100.", "r²SCAN+rVV10 single points in our DFT code, with a search for lower electronic states and Berry phases (94 atoms): 3,270 s on 8 vCPUs (AMD EPYC 9755).", "r²SCAN single points in our DFT code, with a search for lower electronic states and Berry phases (94 atoms): 2,741 s on 8 vCPUs (AMD EPYC 9755).", "PBEsol single points in our DFT code, with a search for lower electronic states and Berry phases (94 atoms): 609 s on 8 vCPUs (AMD EPYC 9755).", "LDA single points in our DFT code, with a search for lower electronic states and Berry phases (94 atoms): 335 s on 8 vCPUs (AMD EPYC 9755).", "r²SCAN+rVV10 single points in our DFT code, with a search for lower electronic states, 2 runs (94 atoms): 214 to 257 s each on 8 vCPUs (AMD EPYC 9755)."]}